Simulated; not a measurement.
{"material": "amorphous SiO₂/largely crystalline HfO₂ with an oxide layer of 75% Ga and 25% Ge", "family": "dipole layers between amorphous silica and largely crystalline hafnia", "design": {"dopant": "Ge", "codopant": "Ga", "share": 75}, "added_cations_1e14_per_cm2": {"Ga": 5.44, "Ge": 1.81}, "method": "Learned potentials made this structure. NEP89 quenched the two films, and PET-MAD relaxed them, and then, with every mass set to 25 u, melted the middle of the stack at 5000 K, held it at 3200 K for 4.5 ps, cooled it to 1400 K in 9 ps and then to 100 K, and relaxed it. r²SCAN at 500 eV (PAW, Γ point, dipole correction) then relaxed it for up to 12 steps, towards 0.12 eV/Å. Atoms tagged 0 stayed where the potentials put them, and those tagged 2 moved as one body. The undoped stacks' and crystalline oxides' values were calculated beforehand in the DFT code, with the same PAW files. A threshold shift is the vacuum step of a blank, which is the same stack with a layer of HfO₂, less this stack's.", "check_against_measurements": "This method missed its check: for six elements, differences between mean shifts were 0.32 V off, where 0.25 was allowed and predicting no change gives 0.44. That supports a large change's direction, and not its size. The other quantities are unchecked. No measured shift was compared for Ga. No measured shift was compared for Ge.", "limits": "There is no silicon channel, gate metal or fixed charge, and the layer was put at the interface by hand. The potentials have no explicit long-range electrostatics. PET-MAD's energies favour large dipoles more than r²SCAN's do, so it probably exaggerates differences between layers. The slab's free faces can set its gap. The melt's height is fixed by an assumed volume for each oxide, which the added thickness mostly repeats.", "note": "This is one small glass. Its step scatters from glass to glass by 0.6 to 1.2 V, depending on the layer, so only the mean of many is a prediction. A state's shares are as the DFT code divides it among the atoms, and another division would give other shares.", "zero_of_the_shifts": "The blank only adds HfO₂ to HfO₂, which should shift nothing, yet its vacuum step lies 0.26 ± 0.05 V from that of the stack with no layer, for an unknown cause. So the zero of these shifts is unsure by about that much, and those from the blank were mostly more negative than the measured ones.", "threshold_shift_of_all_cells_V": {"mean": 0.175, "standard_error": 0.072, "cells": 128, "mean_from_the_stack_with_no_layer": 0.44}, "r2SCAN": {"vacuum_step_hafnia_less_silica_eV": -2.123, "slab_gap_eV": 4.208, "highest_filled_state_shares": {"Si": 0.04, "O": 0.96, "Hf": 0.0, "Ga": 0.0, "Ge": 0.0}, "lowest_empty_state_shares": {"Si": 0.01, "O": 0.45, "Hf": 0.49, "Ga": 0.03, "Ge": 0.02}, "threshold_shift_V": 0.282, "largest_force_left_eV_per_angstrom": 0.102, "dopants": {"Ga": {"effective_coordination_number": 4.19, "oxygen_bond_angstrom": 1.871, "share_of_its_oxygens_on_Si": 0.32, "share_of_its_oxygens_on_Hf": 0.64}, "Ge": {"effective_coordination_number": 3.97, "oxygen_bond_angstrom": 1.77, "share_of_its_oxygens_on_Si": 0.5, "share_of_its_oxygens_on_Hf": 0.25}}, "Si_O_Si_bridges": 39, "oxygens_on_one_Si": 18, "O_O_bonds": 0}, "structure_from_the_learned_potentials": {"cell_angstrom": [10.5, 10.5, 29.0], "elements": "Si O O O O Si Si O O O Si O Si O O Si Si O Si Si O O O O O O O Si O O Si O O O O O O O Si O Si Si O O Si O Si O O O O Si O O O O Si O O O Si O O Si O O Si O O Si Si Si O O O O Hf O O Hf Hf O O O O O Hf O O O O O Hf O O O Hf O O O O O O Hf O O Hf Hf Hf O O O O O Hf O O Hf Hf Hf O O Hf O O Hf O O O O Hf Hf O O Hf O Hf O Hf Hf O Hf Hf O Ga O O O O O O O O Ga O Ga O Ge O Ge Ga O Ga Ga O", "tags": "111110100100100011010101010011010011110010011010100100100001111001011011112111211211121112121122212211112122121221111112222221212122112222122222111111111111111111111", "positions_angstrom": [[6.772, 3.84, 14.735], [5.639, 9.688, 13.853], [2.416, 8.45, 11.424], [10.418, 9.302, 11.774], [4.347, 0.964, 12.05], [1.683, 9.349, 6.07], [9.158, 6.802, 9.832], [3.358, 4.165, 8.666], [4.925, 0.256, 5.828], [8.502, 8.173, 10.457], [9.61, 0.079, 6.254], [5.833, 0.377, 8.294], [2.923, 1.652, 12.5], [0.012, 7.313, 8.946], [5.95, 8.423, 5.498], [5.747, 9.278, 8.564], [7.915, 1.784, 10.118], [5.846, 5.244, 14.525], [7.364, 8.308, 6.342], [4.949, 0.792, 10.53], [2.105, 6.207, 7.913], [2.671, 5.851, 12.346], [8.967, 1.576, 6.076], [7.33, 4.078, 16.24], [4.511, 8.769, 7.619], [5.259, 9.636, 10.142], [7.072, 8.589, 7.926], [4.584, 9.181, 6.025], [8.662, 0.373, 10.449], [2.816, 1.826, 14.097], [1.116, 0.447, 8.375], [1.796, 0.558, 12.109], [8.209, 4.13, 6.766], [3.106, 8.949, 5.347], [1.607, 8.118, 16.585], [3.583, 2.592, 19.449], [7.981, 9.721, 12.665], [7.829, 3.831, 13.495], [8.014, 2.541, 6.998], [8.266, 6.064, 8.667], [1.128, 9.027, 15.232], [0.682, 6.831, 7.542], [0.907, 7.991, 6.463], [10.269, 8.356, 14.703], [7.135, 9.172, 13.926], [1.533, 2.036, 8.36], [8.88, 9.516, 11.327], [8.243, 2.182, 8.57], [1.525, 4.929, 10.287], [2.145, 10.183, 7.382], [6.48, 2.259, 6.59], [1.407, 9.719, 11.302], [10.131, 0.107, 7.812], [10.202, 5.732, 6.886], [3.831, 5.413, 16.55], [7.892, 6.78, 6.173], [8.597, 5.654, 7.117], [3.987, 2.076, 7.4], [8.492, 9.428, 5.935], [9.249, 5.713, 11.078], [0.472, 4.732, 14.521], [3.629, 6.533, 10.043], [6.344, 1.635, 10.494], [5.31, 1.259, 7.032], [0.48, 10.253, 5.376], [3.735, 1.617, 9.768], [3.064, 2.584, 8.598], [1.293, 10.217, 9.775], [4.684, 7.443, 12.414], [2.675, 5.5, 9.233], [3.352, 7.116, 11.566], [1.805, 4.558, 11.868], [2.161, 10.255, 18.242], [7.064, 7.197, 16.54], [2.048, 9.342, 21.839], [4.273, 7.639, 15.504], [8.822, 7.22, 15.425], [6.598, 5.342, 11.616], [9.046, 9.342, 21.838], [3.994, 4.237, 18.239], [2.008, 6.495, 19.592], [3.798, 9.015, 23.652], [7.741, 9.439, 15.436], [3.741, 2.627, 16.732], [1.612, 5.803, 14.814], [2.044, 1.369, 21.638], [1.948, 1.445, 19.533], [0.209, 5.458, 20.057], [3.867, 5.407, 19.987], [5.547, 4.09, 21.838], [7.466, 8.024, 19.338], [9.048, 4.093, 21.841], [5.634, 7.039, 19.515], [8.512, 3.019, 10.989], [3.797, 1.322, 23.592], [0.296, 6.575, 23.603], [3.799, 10.454, 22.121], [0.572, 2.813, 20.118], [7.297, 6.573, 23.597], [2.048, 4.093, 21.836], [0.482, 7.903, 19.309], [5.978, 0.839, 17.517], [3.963, 0.121, 19.961], [5.494, 1.445, 19.503], [0.3, 3.764, 23.651], [9.268, 8.046, 17.378], [5.547, 7.869, 23.228], [0.296, 10.456, 22.122], [7.466, 4.317, 18.193], [7.296, 3.764, 23.653], [8.931, 10.463, 18.026], [0.296, 9.017, 23.651], [9.045, 1.37, 21.641], [1.954, 4.967, 18.254], [1.915, 1.811, 15.847], [5.851, 3.26, 18.78], [0.807, 10.486, 15.966], [7.38, 9.185, 17.476], [9.132, 6.827, 19.408], [9.046, 7.87, 23.229], [9.048, 6.621, 21.644], [3.798, 6.573, 23.6], [5.546, 2.618, 23.227], [5.545, 1.368, 21.642], [0.297, 1.323, 23.594], [0.242, 9.494, 18.013], [7.295, 9.015, 23.652], [5.918, 2.42, 14.887], [5.545, 6.616, 21.644], [9.234, 5.372, 18.011], [9.047, 2.618, 23.227], [2.046, 7.87, 23.232], [7.228, 0.493, 19.999], [7.38, 5.531, 19.96], [0.298, 5.208, 22.129], [5.548, 9.34, 21.836], [3.798, 5.207, 22.127], [7.298, 1.322, 23.599], [0.178, 3.854, 18.57], [7.298, 5.205, 22.126], [2.046, 6.621, 21.647], [2.047, 2.618, 23.224], [7.298, 10.456, 22.125], [3.797, 3.764, 23.652], [3.746, 9.398, 18.512], [2.338, 9.071, 14.189], [0.154, 0.163, 19.87], [7.343, 7.496, 13.83], [0.539, 4.406, 12.896], [3.552, 7.776, 19.351], [1.186, 2.241, 17.762], [5.684, 5.667, 18.052], [2.624, 3.141, 11.87], [2.685, 6.689, 15.868], [5.44, 8.753, 18.152], [4.094, 9.286, 14.652], [0.722, 3.344, 15.366], [5.043, 1.537, 16.15], [3.93, 0.184, 15.904], [8.1, 4.497, 11.796], [6.027, 6.384, 12.969], [9.572, 5.478, 14.937], [5.472, 6.322, 16.134], [8.966, 1.153, 19.587], [8.772, 2.837, 18.745]]}, "structure_after_r2SCAN": {"cell_angstrom": [10.5, 10.5, 29.0], "elements": "Si O O O O Si Si O O O Si O Si O O Si Si O Si Si O O O O O O O Si O O Si O O O O O O O Si O Si Si O O Si O Si O O O O Si O O O O Si O O O Si O O Si O O Si O O Si Si Si O O O O Hf O O Hf Hf O O O O O Hf O O O O O Hf O O O Hf O O O O O O Hf O O Hf Hf Hf O O O O O Hf O O Hf Hf Hf O O Hf O O Hf O O O O Hf Hf O O Hf O Hf O Hf Hf O Hf Hf O Ga O O O O O O O O Ga O Ga O Ge O Ge Ga O Ga Ga O", "tags": "111110100100100011010101010011010011110010011010100100100001111001011011112111211211121112121122212211112122121221111112222221212122112222122222111111111111111111111", "positions_angstrom": [[7.039, 3.926, 14.632], [5.906, 9.809, 13.74], [2.563, 8.457, 11.359], [10.556, 9.226, 11.69], [4.428, 0.954, 12.008], [1.683, 9.349, 6.07], [9.174, 6.817, 9.809], [3.358, 4.165, 8.666], [4.925, 0.256, 5.828], [8.529, 8.184, 10.454], [9.61, 0.079, 6.254], [5.833, 0.377, 8.294], [3.011, 1.681, 12.378], [0.012, 7.313, 8.946], [5.95, 8.423, 5.498], [5.747, 9.278, 8.564], [8.004, 1.761, 10.108], [6.128, 5.338, 14.448], [7.364, 8.308, 6.342], [5.024, 0.781, 10.484], [2.105, 6.207, 7.913], [2.844, 5.858, 12.309], [8.967, 1.576, 6.076], [7.617, 4.102, 16.129], [4.511, 8.769, 7.619], [5.295, 9.614, 10.14], [7.072, 8.589, 7.926], [4.584, 9.181, 6.025], [8.824, 0.379, 10.368], [2.95, 1.957, 13.961], [1.116, 0.447, 8.375], [1.873, 0.567, 12.07], [8.209, 4.13, 6.766], [3.106, 8.949, 5.347], [1.914, 8.213, 16.404], [3.994, 2.625, 19.273], [8.227, 9.848, 12.612], [8.114, 3.937, 13.423], [8.014, 2.541, 6.998], [8.266, 6.064, 8.667], [1.421, 9.114, 15.058], [0.682, 6.831, 7.542], [0.907, 7.991, 6.463], [10.559, 8.464, 14.534], [7.384, 9.264, 13.838], [1.533, 2.036, 8.36], [9.034, 9.531, 11.249], [8.243, 2.182, 8.57], [1.538, 4.992, 10.304], [2.145, 10.183, 7.382], [6.48, 2.259, 6.59], [1.532, 9.708, 11.26], [10.131, 0.107, 7.812], [10.202, 5.732, 6.886], [4.167, 5.579, 16.492], [7.892, 6.78, 6.173], [8.597, 5.654, 7.117], [3.987, 2.076, 7.4], [8.492, 9.428, 5.935], [9.355, 5.735, 11.045], [0.712, 4.79, 14.518], [3.703, 6.512, 9.988], [6.445, 1.577, 10.511], [5.31, 1.259, 7.032], [0.48, 10.253, 5.376], [3.789, 1.619, 9.757], [3.064, 2.584, 8.598], [1.367, 10.219, 9.753], [4.845, 7.473, 12.327], [2.675, 5.5, 9.233], [3.499, 7.127, 11.504], [1.941, 4.586, 11.843], [2.567, 10.308, 18.081], [7.405, 7.297, 16.426], [2.476, 9.41, 21.681], [4.586, 7.754, 15.363], [9.119, 7.332, 15.27], [6.705, 5.32, 11.551], [9.474, 9.41, 21.68], [4.404, 4.298, 18.096], [2.417, 6.53, 19.434], [4.226, 9.084, 23.494], [8.028, 9.533, 15.324], [4.081, 2.744, 16.575], [1.869, 5.848, 14.789], [2.472, 1.437, 21.48], [2.354, 1.496, 19.391], [0.615, 5.517, 19.906], [4.29, 5.465, 19.841], [5.975, 4.158, 21.68], [7.879, 8.077, 19.201], [9.476, 4.162, 21.683], [6.047, 7.096, 19.363], [8.612, 2.999, 10.961], [4.225, 1.391, 23.434], [0.724, 6.643, 23.445], [4.227, 10.523, 21.963], [0.983, 2.877, 19.992], [7.725, 6.642, 23.439], [2.476, 4.162, 21.678], [0.9, 7.933, 19.11], [6.287, 0.918, 17.342], [4.361, 0.172, 19.821], [5.895, 1.5, 19.344], [0.728, 3.832, 23.493], [9.632, 8.12, 17.219], [5.975, 7.937, 23.07], [0.724, 10.525, 21.964], [7.862, 4.37, 18.059], [7.724, 3.832, 23.495], [9.348, 10.539, 17.871], [0.724, 9.085, 23.493], [9.473, 1.438, 21.483], [2.363, 4.967, 18.151], [2.216, 1.882, 15.756], [6.261, 3.324, 18.689], [1.123, 10.557, 15.825], [7.769, 9.28, 17.366], [9.545, 6.886, 19.242], [9.474, 7.938, 23.071], [9.476, 6.689, 21.486], [4.226, 6.642, 23.442], [5.974, 2.686, 23.069], [5.973, 1.437, 21.484], [0.725, 1.392, 23.436], [0.648, 9.545, 17.838], [7.723, 9.083, 23.494], [6.192, 2.502, 14.713], [5.973, 6.685, 21.486], [9.628, 5.423, 17.867], [9.475, 2.686, 23.069], [2.474, 7.939, 23.074], [7.643, 0.537, 19.825], [7.794, 5.591, 19.813], [0.726, 5.277, 21.971], [5.976, 9.408, 21.678], [4.226, 5.275, 21.969], [7.726, 1.391, 23.441], [0.573, 3.896, 18.432], [7.726, 5.274, 21.968], [2.474, 6.689, 21.489], [2.475, 2.687, 23.066], [7.726, 10.525, 21.967], [4.225, 3.833, 23.494], [4.144, 9.454, 18.376], [2.626, 9.153, 14.016], [0.57, 0.209, 19.729], [7.564, 7.589, 13.706], [0.729, 4.415, 12.912], [3.949, 7.814, 19.169], [1.546, 2.251, 17.666], [6.097, 5.722, 17.909], [2.729, 3.16, 11.722], [3.013, 6.784, 15.719], [5.848, 8.84, 18.048], [4.361, 9.388, 14.494], [0.961, 3.442, 15.421], [5.347, 1.618, 15.984], [4.182, 0.323, 15.715], [8.232, 4.508, 11.713], [6.234, 6.463, 12.864], [9.82, 5.562, 14.89], [5.805, 6.451, 16.024], [9.386, 1.203, 19.43], [9.162, 2.888, 18.613]]}, "run_times": ["melt and quench of 2 cells with the learned potential PET-MAD, 64 runs (165 atoms): 2,608 to 5,691 s each on 4 vCPUs (AMD EPYC, Intel Xeon).", "r²SCAN relaxation, 128 runs (165 atoms): 103 to 816 s each on 16 vCPUs (AMD EPYC, Intel Xeon).", "HSE06 single point, 4 runs (165 atoms): 396 to 759 s each on 16 vCPUs (AMD EPYC)."]}